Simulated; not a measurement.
{"formula": "SnGeO4", "space_group": "Cmmm", "property": "Mössbauer parameters", "of": {"nucleus": "119Sn"}, "method": {"name": "r²SCAN", "program": "dft", "known_error": "In our tests its isomer shifts missed 27 measured ones by 0.12 mm/s on average, and its splittings were typically a quarter off, and too large for tin(II)."}, "notes": ["The parameters are for atoms at rest. Velocities are for the γ ray of 23.87 keV. The splitting has the sign of eQVzz, for the excited level's tabulated quadrupole moment Q of −132 mb (Stone, IAEA, INDC(NDS)-0833, 2021).", "The isomer shift is against CaSnO₃ or SnO₂, from the density at the nucleus by a straight line that is fitted to the measured shifts of 27 sites. How well it ranks similar crystals hasn't been tested.", "Spin–orbit coupling is left out, which can move the gradients at and beside Sn. In our tests it moved some heavy elements' by next to nothing, and Bi's in Bi₂Se₃ by over half.", "The remaining notes are on the crystal's structure and ground state.", "The gap of an oxide of Zn, Cd, In or tetravalent Sn in r²SCAN is often half the real one."], "values": {"sites": {"Sn": {"isomer_shift_mm_per_s": 0.03, "quadrupole_splitting_mm_per_s": 0.25, "Vzz_1e21_V_per_m2": -2.9, "asymmetry": 0.5, "Vzz_axis": "along c"}}}, "structure": {"cell": {"a": 6.428, "b": 6.544, "c": 3.043}, "sites": [["Sn", "2a", 0, 0, 0], ["Ge", "2c", 0.5, 0, 0.5], ["O", "4h", 0.2084, 0, 0.5], ["O", "4i", 0, 0.3166, 0]], "relaxed_in": "r²SCAN", "starting_structure": "a calculated one from the Open Quantum Materials Database"}, "ground_state": {"method": "r²SCAN", "program": "dft", "energy_above_hull_meV_per_atom": 51, "magnetic_order": "none"}, "notes_on_the_results": {"notes": ["By Löwdin's projections, Sn's valence shell holds 0.79 s and 1.43 p electrons, of which the p orbital along the axis of Vzz holds 0.47 electrons, and the two across it 0.48 each on average. These counts move charge from anions to cations, so they compare only between sites with like neighbours, and to about 0.03 electron. In our tests an imbalance of under 0.2 electron followed the gradient poorly. In a few test crystals an s electron was worth about +3.6 mm/s of shift, and a p electron −0.4.", "The remaining notes are on the crystal's structure and ground state.", "The crystal's relaxation began in space group P2/m with 6 atoms in the primitive cell, and ended within 0.03 Å of the higher symmetry of space group Cmmm."]}, "run_times": {"this_property": ["r²SCAN single point with electric field gradients (6 atoms, 560 k-points): 5 s on 4 vCPUs (AMD EPYC).", "r²SCAN single point (6 atoms, 560 k-points): 6 s on 4 vCPUs (AMD EPYC).", "Together these used 44 vCPU-seconds."]}}